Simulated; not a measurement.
{"formula": "YTi2Ga4", "space_group": "I4/mmm", "property": "orbital make-up of the electronic states", "method": {"name": "r²SCAN, with Löwdin's projections of the states", "program": "our DFT code", "known_error": "In our tests on 61 crystals, our DFT code and VASP agreed within 0.05 eV on a centre and 1 point on a share nine times in ten, but another choice of orbitals often changes a share by 10 to 60% of itself, and typically moves a centre by 0.1 eV, or by 0.3 for an early metal's d and 0.7 for a metal's p."}, "notes": ["Our DFT code projects the states on free atoms' orbitals, made orthogonal by Löwdin's method, and our own script averages over energy, so counts and shares are approximate.", "A shell's centre is the mean energy of the middle 80% of its filled states, over all its element's atoms, and its marks are the means around their 10% and 90% points. Its count includes its share of the bonds, so a formally empty shell has one too.", "Energies are from the Fermi level, and states are counted down to −17 eV. A shell may have gaps between its marks, so its centre is a mean and needn't be a level. Weight in a distant band can pull a mark far out, and the centre too.", "Densities of states are of both spins, and are converged to about 5%, except beside narrow peaks and in dips. Those at the Fermi level are averaged over about 0.1 eV, so beside a steep edge they take in its tail.", "The rest of the states lies in shells that aren't named, such as most elements' outer s, or in no orbital, as between the atoms. Most metals' empty p shells aren't projected on, so their neighbours' counts and shares take in part of that weight.", "The d shell of Y is wide enough to take in part of the neighbours' states, so its weight in the filled states and at the Fermi level can be too high.", "The remaining notes are on the crystal's structure and ground state.", "r²SCAN can give a metal moments that are too large, or that the real one lacks, and can choose the wrong order."], "structure": {"cell": {"a": 6.681, "c": 5.547}, "sites": [["Y", "2a", 0, 0, 0], ["Ti", "4d", 0, 0.5, 0.25], ["Ga", "8h", 0.3056, 0.3056, 0]], "relaxed_in": "r²SCAN", "starting_structure": "a measured one from the Crystallography Open Database"}, "values": {"filled_shells": {"Y 4d": {"electrons_per_atom": 2.2, "centre_eV": -2.25, "lower_mark_eV": -7.0, "upper_mark_eV": -0.3}, "Ti 3d": {"electrons_per_atom": 2.9, "centre_eV": -1.5, "lower_mark_eV": -4.4, "upper_mark_eV": -0.3}, "Ga 4s": {"electrons_per_atom": 1.1, "centre_eV": -6.77, "lower_mark_eV": -9.4, "upper_mark_eV": -3.0}, "Ga 4p": {"electrons_per_atom": 2.3, "centre_eV": -3.03, "lower_mark_eV": -7.4, "upper_mark_eV": -0.9}}, "states_at_the_fermi_level_per_eV_per_atom": 0.51, "mean_states_per_eV_per_atom_in_ranges_from_the_fermi_level": {"−1.5 to 0 eV": 0.63, "−0.3 to 0 eV": 0.57, "0 to 0.3 eV": 0.45, "0 to 1.5 eV": 0.54}, "shares_at_the_fermi_level_percent": {"Ti 3d": 60, "Ga 4p": 22, "Y 4d": 13, "Ga 4s": 2, "the rest": 4}, "states_at_the_fermi_level_per_eV_per_atom_of_its_element": {"Y 4d": 0.45, "Ti 3d": 1.06, "Ga 4s": 0.018, "Ga 4p": 0.19}}, "ground_state": {"method": "r²SCAN", "program": "our DFT code", "energy_above_hull_meV_per_atom": 24, "magnetic_order": "antiferromagnetic"}, "notes_on_the_results": {"notes": ["Within 1.5 eV of the Fermi level the density of states, per eV and atom and averaged over about 0.1 eV, is highest (0.79) at −0.35 eV. Within 1.5 eV of the Fermi level it is lowest (0.42) at +0.25 eV."]}, "run_times": {"this_property": ["Our DFT code, r²SCAN single point with density of states (14 atoms, 252 k-points, 1,200-point k-mesh for the density of states, spin-polarised): 43 s on 16 vCPUs (AMD EPYC)."]}}